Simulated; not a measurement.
{"formula": "Ti3Cu4Si2", "space_group": "P-62m", "property": "relaxed structure and formation energy", "method": {"name": "r²SCAN", "program": "dft", "known_error": "On alloys and other crystals with few anions or none in our tests, it missed measured formation enthalpies by 0.05 eV per atom and volumes by 1.5% on average. Its competing phases and elements may have used any of our builds. Put on one zero, their energies agreed within 0.13 meV per atom in nine of ten, but about one magnetic run in fifty ended in another state."}, "notes": ["A learned potential took the relaxation's first steps, and DFT finished it. No distortion of lower symmetry was looked for, except any that an order of spins or orbitals brings, so the crystal may be unstable against one.", "The hull is built from a list of measured and predicted phases of these elements, in the same method. Most of those were relaxed by a learned potential and then loosely by DFT, which in a few left the potential's cell as it was.", "In our tests the cohesive energies of 22 transition metals missed by 0.4 eV per atom on average, and a compound carries its elements' errors in proportion.", "The states at the Fermi level are averaged over about 0.1 eV.", "A label such as Cu1 counts that element's sites, in the structure's order.", "The formation energy is relative to ω-Ti (lower in r²SCAN than its usual form), fcc Cu and diamond Si.", "Our list of phases has no other structure of this formula, so none was compared."], "structure": {"cell": {"a": 6.063, "c": 3.816}, "sites": [["Ti", "3f", 0.417, 0, 0], ["Cu", "1a", 0, 0, 0], ["Cu", "3g", 0.7523, 0, 0.5], ["Si", "2d", "1/3", "2/3", 0.5]], "relaxed_in": "r²SCAN", "before_relaxation": {"source": "a calculated one from the Alexandria database", "space_group": "P-62m", "cell": {"a": 6.125, "c": 3.83}, "sites": [["Ti", "3f", 0.4182, 0, 0], ["Cu", "1a", 0, 0, 0], ["Cu", "3g", 0.7512, 0, 0.5], ["Si", "2d", "1/3", "2/3", 0.5]]}}, "values": {"formation_energy_eV_per_atom": -0.443, "energy_above_hull_meV_per_atom": 9, "cohesive_energy_eV_per_atom": 4.77, "band_gap_eV": 0.0, "states_at_fermi_level_per_eV_per_atom": 0.45, "unenhanced_sommerfeld_coefficient_mJ_per_K2_per_mol_of_atoms": 1.06, "density_g_per_cm3": 6.2, "volume_Å3_per_atom": 13.5, "magnetic_order": "none", "dimensions_of_bonding": 3, "is_polar": false, "nearest_neighbours_Å": {"Cu–Si": 2.32, "Cu–Cu": 2.43, "Ti–Cu": 2.53}, "neighbours": {"Ti": "7 Cu (1 at 2.53, 2 at 2.79 and 4 at 2.91 Å), 4 Si at 2.64 Å and 4 Ti at 3.15 Å", "Cu1": "6 Cu at 2.43 Å and 3 Ti at 2.53 Å", "Cu2": "2 Si at 2.32 Å, 4 Cu (2 at 2.43 and 2 at 2.60 Å) and 6 Ti (2 at 2.79 and 4 at 2.91 Å)", "Si": "3 Cu at 2.32 Å and 6 Ti at 2.64 Å"}, "shortest_distances_of_other_pairs_Å": {"Si–Si": 3.5}, "lowest_mixture_of_other_formulas": [{"formula": "Ti5Si3", "space_group": "P6_3/mcm", "share_of_atoms": 0.444, "formation_energy_eV_per_atom": -0.802, "structure_is_from": "the Materials Project"}, {"formula": "Cu", "share_of_atoms": 0.389}, {"formula": "TiCuSi", "space_group": "Pnma", "share_of_atoms": 0.167, "formation_energy_eV_per_atom": -0.57, "structure_is_from": "the Materials Project"}], "energy_above_that_mixture_meV_per_atom": 9}, "notes_on_the_results": {"notes": ["The relaxed crystal is itself among the listed phases, one built by analogy with a form of Hf₃Cu₄Si₂.", "No lower state came from starting with parallel or opposed spins."]}, "run_times": {"relaxation_and_ground_state": ["The learned potential PET-MAD, first guess at the structure, which DFT may not use (9 atoms): 18 s on 4 vCPUs (AMD EPYC).", "r²SCAN single point, 9 runs: from 10 s (9 atoms, 324 k-points, light settings) to 32 s (18 atoms, 180 k-points, spin-polarised, light settings) on 4 vCPUs (AMD EPYC), summing to 2.8 min.", "r²SCAN single point, 3 runs (18 atoms, spin-polarised, light settings): from 20 s (162 k-points) to 30 s (180 k-points) on 16 vCPUs (AMD EPYC), summing to 71 s.", "r²SCAN relaxation (9 atoms, 360 k-points, 6 steps): 26 s on 4 vCPUs (AMD EPYC).", "r²SCAN single point with band energies (9 atoms, 490 k-points, bands at 168 k-points): 35 s on 4 vCPUs (AMD EPYC).", "Together these used 35 vCPU-minutes."]}}